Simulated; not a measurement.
{"material": "amorphous As₃₇Ga₂₃S₄₀", "nominal_atomic_percent": {"As": 37.0, "Ga": 23.0, "S": 40.0}, "how_its_cells_were_made": "A learned potential (a NEP) cooled 6 melts of about 100 atoms (starting temperature 1200 K) at 0.7 K/ps, under 0.3 GPa, and another, PET-MAD, annealed them. VASP, in r²SCAN+rVV10 without spin, then relaxed each glass's atoms and volume at 0 K. The melts were cooled under a load, which was chosen to bring six trial glasses near their measured densities. So fast a quench leaves more disorder than a real glass has, and the composition may really crystallise or unmix.", "cell": "Number 6 of 6. One cell's values scatter about the glass's.", "atoms_in_the_cell": {"As": 37, "Ga": 23, "S": 40}, "structure": {"method": "A learned potential's quench, last relaxed in r²SCAN+rVV10 by our DFT code.", "cubic_cell_side_angstrom": 13.622, "positions_angstrom": {"As": [[2.38, 5.05, 10.63], [11.23, 7.46, 6.27], [3.96, 2.51, 1.75], [10.29, 12.74, 10.07], [7.71, 5.28, 9.15], [1.21, 13.37, 6.94], [5.57, 13.42, 5.72], [12.07, 2.15, 7.39], [8.82, 6.94, 6.52], [5.99, 11.59, 9.05], [0.02, 4.77, 5.07], [2.41, 11.98, 5.34], [11.44, 5.12, 9.37], [12.57, 12.3, 7.04], [0.71, 5.44, 7.36], [0.64, 12.12, 3.66], [6.72, 1.33, 2.88], [8.13, 10.91, 8.02], [13.29, 2.34, 5.28], [8.29, 4.5, 6.88], [6.85, 7.65, 3.52], [3.78, 4.74, 12.67], [4.32, 6.42, 9.92], [7.85, 1.46, 8.25], [5.65, 0.21, 8.23], [12.85, 12.48, 9.56], [7.66, 7.69, 8.58], [9.04, 10.7, 10.39], [8.06, 13.06, 1.83], [11.28, 5.29, 5.21], [13.48, 3.64, 8.85], [9.34, 13.12, 7.82], [10.68, 4.14, 7.27], [12.61, 7.0, 8.29], [7.8, 0.78, 5.04], [5.48, 4.31, 9.47], [8.95, 12.43, 4.07]], "Ga": [[3.91, 7.09, 7.62], [7.95, 3.45, 2.45], [1.38, 9.83, 5.95], [11.65, 1.73, 3.48], [11.97, 6.61, 0.17], [6.92, 11.52, 11.41], [12.53, 0.63, 13.33], [13.12, 10.2, 11.96], [9.66, 8.97, 12.09], [10.07, 8.98, 2.19], [1.45, 0.46, 2.43], [0.12, 8.78, 2.87], [8.98, 0.64, 11.54], [4.91, 10.18, 7.33], [6.94, 10.02, 0.6], [8.4, 6.45, 0.29], [2.07, 1.53, 12.5], [4.39, 3.8, 7.33], [1.67, 7.56, 13.07], [1.3, 11.5, 0.37], [5.36, 4.58, 4.48], [3.27, 1.02, 9.19], [10.33, 3.48, 0.3]], "S": [[5.97, 8.09, 7.05], [10.24, 6.76, 1.67], [8.52, 7.1, 11.81], [5.79, 9.85, 12.33], [3.67, 6.76, 13.6], [11.83, 8.29, 12.16], [2.23, 12.65, 8.87], [8.06, 4.16, 0.21], [2.55, 13.41, 0.47], [12.86, 10.3, 9.76], [12.88, 10.16, 6.68], [3.9, 1.59, 11.24], [2.22, 3.46, 0.27], [8.55, 8.98, 3.9], [12.68, 11.87, 13.58], [11.03, 13.26, 3.99], [0.3, 7.06, 1.28], [2.58, 2.5, 7.66], [6.29, 11.63, 2.03], [7.07, 13.5, 12.38], [4.75, 4.51, 2.31], [6.09, 11.2, 5.67], [13.2, 1.63, 1.67], [2.87, 9.2, 7.69], [10.31, 3.41, 2.61], [0.04, 1.42, 11.6], [6.66, 7.68, 1.25], [11.85, 9.93, 3.04], [11.91, 4.59, 12.85], [0.86, 6.59, 11.21], [5.66, 2.78, 5.73], [1.72, 9.86, 12.44], [10.3, 1.21, 13.37], [1.72, 10.53, 2.37], [8.55, 2.36, 10.16], [1.21, 7.98, 4.65], [3.74, 5.55, 5.89], [7.53, 5.36, 3.91], [9.26, 10.23, 0.37], [2.71, 1.99, 3.51]]}}, "density": {"method": "The volume that VASP's r²SCAN+rVV10 gave after the learned potential's quench.", "known_error": "It was about 4% under the measured density in 32 chalcogenide glasses and films.", "g_per_cm3": 3.72}, "thermal_conductivity": {"method": "Calculated by the harmonic theory of Allen and Feldman, in r²SCAN+rVV10 without spin, by our plane-wave PAW DFT code. That relaxed the cell's atoms again at its volume, to 0.003 eV/Å, and found its force constants by perturbation theory, at 420 eV and Γ. They were interpolated to 4×4×4 wavevectors, with the long-ranged forces of the Born charges. A mode's diffusivity sums its couplings to the others by the heat flux, and we gave that sum's delta function a Gaussian's standard deviation of 0.61 meV, which is four spacings of the lower half of the modes. The modes have Bose–Einstein statistics, and the structure is frozen at every temperature. Anharmonicity, the long free paths of sound waves, any electrons' heat and a film's interfaces are left out.", "known_error": "It usually reads low, and it failed its check on changes. For about 35 chalcogenide glasses and films at room temperature, it gave a median of about 0.75 of the measured value, and 0.6 to 1.15 for eight in ten. Most bulk selenides read about 0.7, as did Ge₂Sb₂Te₅, the best-measured film, while one laboratory's films and two Te-rich glasses mostly read high. It followed the changes among bulk Ge–Ga–Se glasses, but among like tellurides it did worse than assuming none. Other temperatures are unchecked, and many such glasses soften or crystallise below 600 K.", "at_300_k_w_per_m_k": 0.2, "along_x_y_and_z_at_300_k_w_per_m_k": [0.171, 0.228, 0.202], "by_temperature_w_per_m_k": {"100 K": 0.164, "150 K": 0.183, "200 K": 0.192, "250 K": 0.197, "300 K": 0.2, "400 K": 0.204, "500 K": 0.205, "600 K": 0.206}}, "dielectric_response": {"method": "Perturbation theory in r²SCAN+rVV10 by our DFT code, on one shifted k-point, with the ions' part from the harmonic modes at Γ. One soft mode can dominate that part in a cell.", "known_error": "These weren't checked against measurements, and defect levels in a quenched cell's gap can inflate them. In 99 chalcogenide cells the electronic constant was a median 6% above that of a method in VASP, and the static one 9%. In this cell, the program warned that the k-points may be too few for this response.", "electronic_dielectric_constant": 7.11, "static_dielectric_constant": 11.4, "mean_born_charges_e": {"As": 0.4, "Ga": 2.61, "S": -1.87}}, "run_times": ["r²SCAN+rVV10 relaxation, perturbation theory with a field and Allen–Feldman sums in our DFT code (100 atoms): 1,908 s on 16 vCPUs (AMD EPYC)."]}